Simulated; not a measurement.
{"formula": "BaYCuTe3", "space_group": "Cmcm", "property": "point defect", "of": {"defect": "Cu on Y's site"}, "method": {"name": "DD-RSH-CAM supercell at one k-point, with the atoms held where r²SCAN+rVV10 left them after a search in PBEsol, and corrected for its size", "program": "VASP 6.6.1, with our DFT code for the band gap and the permittivities, our DFT code for the step to the valence-band top, and pydefect 0.10.1 for the correction", "known_error": "This sort of defect wasn't checked systematically, but donors' levels deeper than 0.1 eV were 0.4 eV from measured ones on average, and anion vacancies' 0.2 eV. Any check of this hybrid's levels against measurement, here or in the notes, used r²SCAN's step from the supercell's highest filled level to the valence-band top. None was repeated with the hybrid's own step, which is used here. That step is calculated in our DFT code, and is taken to be the same in VASP."}, "notes": ["Charges from +2 to −4 were calculated, in a supercell of 48 atoms whose images lie 9.9 Å apart. There, at one mean-value k-point, away from Γ, VASP relaxed 26 defect structures with PBEsol, and then, with r²SCAN+rVV10, the best at each charge that the defect held. A relaxation stops, often at its first step in the second functional, once it is predicted to gain under 4 meV more in the first or 8 meV in the second, and that gain is counted. One that runs out of steps may have up to 50 meV left. The size correction (after Kumagai and Oba) uses a static permittivity of 13.5 to 17.6 by axis.", "Where Cu has a partly filled d or f shell, its levels are less sure, since its structures and spins come from semilocal functionals, and a hybrid too can misplace such a shell.", "Each charge's spin was chosen at a k-point that splits degenerate levels, and in PBEsol unless another came close there, so a higher one may be the true one. Only the nearest neighbours are listed, so longer bonds may be left out.", "The remaining notes are on the crystal's structure and ground state.", "r²SCAN+rVV10 puts Cu's and Ag's filled d levels too high, so such a compound's gap is typically 0.6 to 1.1 eV too narrow, and can close.", "With spin–orbit coupling a gap in r²SCAN+rVV10 is usually too narrow, so it needn't be nearer the real one than the gap without."], "caution": "Some of these results are doubtful; see the notes after them.", "structure": {"cell": {"a": 4.41, "b": 14.79, "c": 11.355}, "sites": [["Ba", "4c", 0, 0.2507, 0.25], ["Y", "4a", 0, 0, 0], ["Cu", "4c", 0, 0.5334, 0.25], ["Te", "4c", 0, 0.9306, 0.25], ["Te", "8f", 0, 0.3625, 0.5613]], "relaxed_in": "r²SCAN+rVV10", "starting_structure": "a measured one from the Crystallography Open Database"}, "values": {"host_band_gap_eV": 1.36, "stable_charges": [0, -1, -2], "transition_levels": [{"charges": "0/-1", "above_valence_band_eV": null, "below_conduction_band_eV": null}, {"charges": "-1/-2", "above_valence_band_eV": null, "below_conduction_band_eV": null}]}, "ground_state": {"method": "r²SCAN+rVV10", "program": "our DFT code", "energy_above_hull_meV_per_atom": 0, "magnetic_order": "none"}, "notes_on_the_results": {"notes": ["VASP then ran DD-RSH-CAM on five of the defect's structures and on the perfect cell, with the atoms held. Those are the states that were stable in r²SCAN or might become so, with any other spin that lay lowest in PBEsol but that neither of the two could hold, and the hybrid hasn't tested any other charge. The valence-band top is the perfect cell's highest level, moved by DD-RSH-CAM's own step from its k-point to the true top, and the gap of 1.4 eV is DD-RSH-CAM's by our DFT code. These values leave out spin–orbit coupling, which narrows the ground state's gap by 0.19 eV. The step from the perfect cell's highest filled level to the valence-band top is 0.36 eV, by two DD-RSH-CAM runs in our DFT code on r²SCAN+rVV10's structures: the perfect supercell at its one k-point, and the crystal's own cell on a k-mesh. Having only one k-point shifts that level, usually downwards through the exact exchange, and counting the step from it cancels that error. DD-RSH-CAM's share of exact exchange falls from 100% at short range to 12% at long range, which is the inverse of the crystal's electronic permittivity, and is half way between at 0.4 Å. In our tests DD-RSH-CAM gives Cu₂O its measured gap, but makes those of CuCl, CuBr and CuI 0.5 to 0.8 eV too wide.", "A carrier is widely spread in the hybrid. In so small a cell its exchange with itself and the size correction then make its level too deep, so that isn't settled. In our tests such acceptors came out 0.15 to 0.35 eV deeper than measured.", "As the Fermi level rises through the gap, the defect's charge goes from 0 to −1, then −2. (0/−1) isn't settled, and came out 0.16 eV above the valence-band top and 1.20 eV below the conduction-band bottom. (−1/−2) isn't settled, and came out 0.39 eV above the valence-band top and 0.97 eV below the conduction-band bottom. No positive state was found to be stable in the gap (though the crossing (+1/0) lies only 0.05 eV inside the valence band).", "At a charge of −2, it has 2 Cu at 2.47 to 3.75 Å, 3 Te at 2.50 to 2.54 Å and 1 Y at 3.11 Å, where Y had 6 Te at 3.02 to 3.08 Å and 4 Cu at 3.63 Å (of which 2 Cu are now 4.38 to 5.17 Å away and 3 Te are now 3.87 to 4.46 Å away), and lies 1.7 Å off the site. At a charge of −1, with one unpaired electron and 39% of the atoms' spin on two Te, it has 2 Cu at 2.50 to 3.67 Å, 3 Te at 2.50 to 2.54 Å and 1 Y at 3.13 Å, where Y had 6 Te at 3.02 to 3.08 Å and 4 Cu at 3.63 Å (of which 2 Cu are now 4.37 to 5.13 Å away and 3 Te are now 3.77 to 4.43 Å away), and lies 1.6 Å off the site. At a charge of 0, it has 4 Te at 2.55 to 2.81 Å and 2 Cu at 2.96 to 3.06 Å, where Y had 6 Te at 3.02 to 3.08 Å and 4 Cu at 3.63 Å (of which 2 Cu are now 4.41 to 4.51 Å away and 2 Te are now 4.16 to 4.20 Å away), and lies 1.2 Å off the site.", "In DD-RSH-CAM some of the charge is in a band at a charge of +2, so that state is left out.", "At a charge of 0 a carrier has a wide orbital, which in so small a cell gains up to 0.20 eV too much by exchange with itself, so it may be bound that much less."]}, "run_times": {"this_property": ["Our DFT code, r²SCAN DFPT permittivity and Born charges with their ground state (12 atoms, 80 k-points, 605-point k-mesh for the density and further k-points of its own for the field's response): 2.6 min on 16 vCPUs (AMD EPYC).", "Our DFT code, RPA@r²SCAN dielectric matrix at one q-point with its ground state (12 atoms, 3 k-points, 1,545 empty bands, 150 eV screening cutoff): 56 s on 16 vCPUs (AMD EPYC).", "Our DFT code, DD-RSH-CAM single point (12 atoms, 48 k-points): 2.6 min on 16 vCPUs (AMD EPYC).", "Our DFT code, DD-RSH-CAM's screened stand-in single point with band energies (12 atoms, 48 k-points, bands at 1 k-point): 4.0 min on 16 vCPUs (AMD EPYC).", "Our DFT code, r²SCAN single point, 2 runs (12 atoms): 10 s (24 k-points) and 18 s (120 k-points) on 4 vCPUs (AMD EPYC).", "Our DFT code, r²SCAN single point with band energies (12 atoms, 80 k-points, bands at 82 k-points): 15 s on 16 vCPUs (AMD EPYC).", "Our DFT code, r²SCAN single point with band energies (12 atoms, 80 k-points, bands at 17 k-points): 11 s on 4 vCPUs (AMD EPYC).", "Our DFT code, HSE06 single point with band energies (12 atoms, 48 k-points, bands at 1 k-point): 3.0 min on 16 vCPUs (AMD EPYC).", "Our DFT code, HSE06 single point (12 atoms, 48 k-points): 2.6 min on 16 vCPUs (AMD EPYC).", "Our DFT code, r²SCAN single point with band energies (12 atoms, 81 k-points, bands at 4 k-points): 20 s on 4 vCPUs (AMD EPYC).", "Our DFT code, r²SCAN DFPT Γ-point phonons, permittivity and Born charges with their ground state (12 atoms, 80 k-points, 605-point k-mesh for the density and further k-points of its own for the field's response): 2.7 min on 16 vCPUs (AMD EPYC).", "pydefect, finite-size charge corrections, 33 runs: 2 to 3 s each on 4 vCPUs (AMD EPYC), summing to 69 s.", "Our DFT code, DD-RSH-CAM single point of the perfect supercell for the step to the valence-band top (48 atoms, 1 k-point): 70 s on 16 vCPUs (Intel Xeon).", "Our DFT code, DD-RSH-CAM single point with band edges for the step to the valence-band top (12 atoms, 72 k-points): 1.8 min on 16 vCPUs (Intel Xeon).", "Its runs, timed or not, include those on the perfect crystal, and the semilocal search for the defect's structures."]}}